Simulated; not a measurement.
{"formula": "CsMo6Se7", "space_group": "R-3", "property": "relaxed structure and formation energy", "method": {"name": "r²SCAN", "program": "dft", "known_error": "On compounds other than oxides and halides in our tests, it missed measured formation enthalpies by 0.06 eV per atom and volumes by 1.6% on average. Its competing phases and elements may have used any of our builds. Put on one zero, their energies agreed within 0.13 meV per atom in nine of ten, but about one magnetic run in fifty ended in another state."}, "notes": ["A learned potential took the relaxation's first steps, and DFT finished it. No distortion of lower symmetry was looked for, except any that an order of spins or orbitals brings, so the crystal may be unstable against one.", "The hull is built from a list of measured and predicted phases of these elements, in the same method. Most of those were relaxed by a learned potential and then loosely by DFT, which in a few left the potential's cell as it was.", "In our tests the cohesive energies of 22 transition metals missed by 0.4 eV per atom on average, and a compound carries its elements' errors in proportion.", "The states at the Fermi level are averaged over about 0.1 eV.", "A label such as Mo1 counts that element's sites, in the structure's order.", "The formation energy is relative to bcc Cs, bcc Mo and trigonal Se.", "Our list of phases has no other structure of this formula, so none was compared."], "structure": {"cell": {"a": 9.833, "c": 24.632}, "sites": [["Cs", "6c", 0, 0, 0.1256], ["Mo", "18f", 0.0139, 0.1626, 0.5446], ["Mo", "18f", 0.0184, 0.1619, 0.3618], ["Se", "6c", 0, 0, 0.2795], ["Se", "18f", 0.0102, 0.3772, 0.2973], ["Se", "18f", 0.0145, 0.3771, 0.1192]], "relaxed_in": "r²SCAN", "before_relaxation": {"source": "a calculated one from the Materials Project", "space_group": "R-3", "cell": {"a": 9.885, "c": 24.761}, "sites": [["Cs", "6c", 0, 0, 0.1259], ["Mo", "18f", 0.016, 0.1646, 0.5449], ["Mo", "18f", 0.0212, 0.1652, 0.3612], ["Se", "6c", 0, 0, 0.2794], ["Se", "18f", 0.0097, 0.3796, 0.2979], ["Se", "18f", 0.0137, 0.3796, 0.1191]]}}, "values": {"formation_energy_eV_per_atom": -0.752, "energy_above_hull_meV_per_atom": 8, "cohesive_energy_eV_per_atom": 4.48, "band_gap_eV": 0.0, "states_at_fermi_level_per_eV_per_atom": 0.38, "unenhanced_sommerfeld_coefficient_mJ_per_K2_per_mol_of_atoms": 0.89, "density_g_per_cm3": 6.09, "volume_Å3_per_atom": 24.56, "magnetic_order": "none", "dimensions_of_bonding": 3, "is_polar": false, "nearest_neighbours_Å": {"Mo–Se": 2.53, "Cs–Se": 3.64}, "neighbours": {"Cs": "10 Se at 3.64 to 3.90 Å", "Mo1": "4 Se (2 at 2.59, 1 at 2.61 and 1 at 2.70 Å) and 6 Mo at 2.66 to 2.78 Å", "Mo2": "5 Se at 2.53 to 2.69 Å and 4 Mo (2 at 2.61, 1 at 2.74 and 1 at 2.78 Å)", "Se1": "3 Mo at 2.53 Å and 1 Cs at 3.79 Å", "Se2": "4 Mo at 2.59 to 2.68 Å and 1 Cs at 3.87 Å", "Se3": "4 Mo at 2.59 to 2.70 Å and 2 Cs at 3.64 and 3.90 Å"}, "lowest_mixture_of_other_formulas": [{"formula": "Cs3Mo12Se13", "space_group": "R-3", "share_of_atoms": 0.667, "formation_energy_eV_per_atom": -0.82, "structure_is_by_analogy": true}, {"formula": "MoSe2", "space_group": "P6_3/mmc", "share_of_atoms": 0.286, "formation_energy_eV_per_atom": -0.746, "structure_is_from": "the Materials Project"}, {"formula": "Mo", "share_of_atoms": 0.048}], "energy_above_that_mixture_meV_per_atom": 8}, "measured": ["Measured: band gap 0 eV (a metal, no gap).", "Measured: density 6.33 g/cm³ (X-ray density from lattice parameters)."], "notes_on_the_results": {"notes": ["Through its 4 Se, Mo1 shares edges with 4 Mo, and corners with 4 Mo (Mo–Se–Mo 61 to 131°). Through its 5 Se, Mo2 shares edges with 5 Mo, and corners with 4 Mo (Mo–Se–Mo 113 to 131°). That count leaves out Cs.", "The relaxed crystal is itself among the listed phases, one from the Materials Project, and the Materials Project or the COD lists a sample in its space group.", "No lower state came from starting with parallel or opposed spins.", "Its Fermi level lies about 0.4 eV below a gap of about 1.0 eV, with 4 holes between them for every 28 atoms."]}, "run_times": {"relaxation_and_ground_state": ["The learned potential PET-MAD, first guess at the structure, which DFT may not use (28 atoms): 14 s on 4 vCPUs (AMD EPYC).", "r²SCAN single point, 4 runs (28 atoms): from 31 s (4×4×4 k-mesh, light settings) to 82 s (16 k-points, spin-polarised) on 4 vCPUs (AMD EPYC), summing to 4.0 min.", "r²SCAN single point, 7 runs (spin-polarised, light settings): from 18 s to 91 s (both of those: 28 atoms, 4×4×4 k-mesh) on 16 vCPUs (AMD EPYC), summing to 5.2 min.", "r²SCAN relaxation (28 atoms, 4×4×4 k-mesh, 8 steps): 2.1 min on 4 vCPUs (Intel Xeon 6975P-C).", "r²SCAN single point with band energies (28 atoms, 4×4×4 k-mesh, bands at 80 k-points): 46 s on 16 vCPUs (AMD EPYC).", "Together these used 2.0 vCPU-hours."]}}